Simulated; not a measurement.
{"formula": "FeF3", "space_group": "Cmcm", "property": "lattice thermal conductivity", "of": {"temperature_K": 600}, "method": {"name": "the phonons' Boltzmann equation with three-phonon, four-phonon and isotope scattering but none by spins, and wave-like tunnelling between branches, on forces from r²SCAN+U", "program": "The DFT code, phono3py 4.13 and FourPhonon 1.3, with our own scripts for the force constants", "known_error": "In our test of r²SCAN near 300 K on 7 crystals with such strongly damped phonons, it was typically a factor of 1.4 from the measured value, and mostly too low. None of those was a metal or a magnet, or held hydrogen."}, "notes": ["The conductivity is a mean over directions, for the perfect lattice as it is at 0 K, whether or not that survives to this temperature.", "The force constants were fitted to the forces in 30 randomly displaced supercells, with Born charges found by perturbation theory with PBEsol+U, on the crystal as relaxed in that, with a U of 3.5 eV on Fe.", "The strongest bonds set the cubic forces' share, which says little of a loosely held atom.", "The carriers' medians are weighted by the heat that each mode carries, and that of the free path needn't be the product of the other two. These medians follow whichever modes still carry the heat, so more scattering can raise them.", "Branches are counted from the lowest at each wavevector.", "The phonons' mesh has 294 wavevectors, and a listed mode's share of the heat is that of all its equivalent wavevectors together. The modes nearest Γ also stand for the longer waves that the mesh misses, so their shares, and those of the lowest frequencies, depend on the mesh. The four-phonon rates are sampled at random, so the lifetime and share of a mode that is scattered mostly that way can be far off.", "Tunnelling between branches is in the conductivity, and is left out of the shares of the heat and of the medians.", "An element's sites are numbered in the order in which the structure lists them.", "The heat capacity and the diffusivity too are the vibrations' alone.", "Wavevectors q are in the reciprocal axes of the conventional cell.", "The remaining notes are on the crystal's structure and ground state.", "In our tests on five chlorides and bromides, the gap in r²SCAN with a U was up to 1.5 eV too narrow. We have tested no fluoride, whose gap may be several eV too narrow.", "r²SCAN+U can choose the wrong magnetic order, or give one to a crystal that really has none."], "caution": "Some of these results are doubtful; see the notes after them.", "values": {"conductivity_W_per_m_K": 2.0, "conductivity_by_axis_W_per_m_K": {"a": 1.9, "b": 1.8, "c": 2.4}, "isotopically_pure_conductivity_W_per_m_K": 2.0, "conductivity_in_100_nm_grains_W_per_m_K": 1.9, "conductivity_by_axis_within_one_100_nm_grain_W_per_m_K": {"a": 1.8, "b": 1.7, "c": 2.3}, "frequency_below_which_heat_is_carried_in_100_nm_grains_cm-1": {"50%": 95, "90%": 370}, "percent_of_heat_by_the_lowest_three_branches_in_100_nm_grains": 42, "lattice_thermal_diffusivity_mm2_per_s": 0.77, "isochoric_heat_capacity_MJ_per_m3_K": 2.65, "heat_carriers": {"median_free_path_nm": 2.5, "median_speed_km_per_s": 2.5, "median_lifetime_ps": 1.1, "percent_of_heat_capacity_that_carries_half_the_heat": 3.5}, "frequency_below_which_heat_is_carried_cm-1": {"50%": 88, "90%": 366}, "percent_of_heat_by_frequency_cm-1": {"0 to 50": 26, "50 to 100": 29, "100 to 150": 11, "150 to 200": 4, "200 to 250": 6, "250 to 300": 4, "300 to 350": 6, "350 to 400": 7, "400 to 450": 2, "over 450": 4}, "percent_of_heat_by_branch": {"1": 24, "2": 14, "3": 9, "4": 3, "5": 3, "6": 2, "7 to 72": 46}, "modes_that_carry_the_most_heat": [{"branch": 1, "at": "q = (1/7, 0, 0)", "equivalent_wavevectors": 2, "frequency_cm-1": 16, "speed_km_per_s": 2.5, "lifetime_ps": 38, "percent_of_heat": 2.4}, {"branch": 1, "at": "q = (0, 0, 1/7)", "equivalent_wavevectors": 2, "frequency_cm-1": 16, "speed_km_per_s": 2.5, "lifetime_ps": 28, "percent_of_heat": 1.8}, {"branch": 1, "at": "q = (1/7, 1/3, 0)", "equivalent_wavevectors": 4, "frequency_cm-1": 27, "speed_km_per_s": 2.4, "lifetime_ps": 14, "percent_of_heat": 1.8}, {"branch": 2, "at": "q = (0, 0, 1/7)", "equivalent_wavevectors": 2, "frequency_cm-1": 17, "speed_km_per_s": 2.5, "lifetime_ps": 24, "percent_of_heat": 1.6}, {"branch": 1, "at": "q = (0, 1/3, 0)", "equivalent_wavevectors": 2, "frequency_cm-1": 22, "speed_km_per_s": 2.5, "lifetime_ps": 17, "percent_of_heat": 1.6}, {"branch": 1, "at": "q = (1/7, 0, 1/7)", "equivalent_wavevectors": 4, "frequency_cm-1": 29, "speed_km_per_s": 3.4, "lifetime_ps": 6.8, "percent_of_heat": 1.4}, {"branch": 2, "at": "q = (1/7, 1/3, 1/7)", "equivalent_wavevectors": 8, "frequency_cm-1": 45, "speed_km_per_s": 4.1, "lifetime_ps": 2.1, "percent_of_heat": 1.4}, {"branch": 3, "at": "q = (0, 1/3, 1/7)", "equivalent_wavevectors": 4, "frequency_cm-1": 52, "speed_km_per_s": 4.7, "lifetime_ps": 2.6, "percent_of_heat": 1.3}], "heat_capacity_weighted_anharmonic_linewidth_percent_of_frequency": 7.4, "cubic_forces_at_classical_thermal_displacements_percent_of_harmonic": 27, "four_phonon_percent_of_heat_carrying_phonons_scattering": 24, "tunnelling_percent_of_conductivity": 40}, "structure": {"cell": {"a": 7.43, "b": 12.749, "c": 7.531}, "sites": [["Fe", "4a", 0, 0, 0], ["Fe", "8d", 0.25, 0.25, 0], ["F", "4c", 0, 0.0346, 0.25], ["F", "8f", 0, 0.2835, 0.0417], ["F", "8g", 0.2181, 0.7218, 0.25], ["F", "16h", 0.1836, 0.105, 0.5399]], "relaxed_in": "r²SCAN+U (U = 2.5 eV on Fe)", "starting_structure": "a calculated one from the Materials Project"}, "ground_state": {"method": "r²SCAN+U", "program": "dft", "energy_above_hull_meV_per_atom": 16, "magnetic_order": "antiferromagnetic"}, "notes_on_the_results": {"notes": ["The forces are those of the antiferromagnetic state that was calculated, at 0 K. Its spins then have less symmetry than the crystal, so the fit averages the force constants over their domains, and misses the harmonic forces by 0.3%. Heat that the spins carry is left out, and so is their scattering of phonons. That scattering would lower the lattice's part, above all where the spins are disordered. In our test at 300 K, MnF₂, MnO and MnTe, and NiO and Fe₂O₃ with a U, came out at 0.7 to 1.4 times their measured conductivities, but Cr₂O₃ at 3.4 times.", "The conductivity would be 23% higher without four-phonon scattering, and 1% lower in the relaxation-time approximation.", "Our own correction for the longest sound waves, which phono3py's mesh samples poorly, gives 5% of the conductivity.", "The grains' walls are taken to scatter every phonon. The conductivity in grains includes 0.82 W/(m K) of tunnelling, which was calculated again with the walls' scattering added to the modes' widths. The values by axis within one grain include tunnelling.", "Tunnelling isn't calculated again for the mean values without four-phonon scattering and with one isotope of each element, but is held at 0.81 W/(m K).", "By the fitted force constants, the lowest optical mode at Γ is 68 cm⁻¹, with 100% of its kinetic energy on F (57% on F4 and 23% on F3); and the lowest mode of the waves that double the cell, at q = (1/2, 1/2, 0), is 42 cm⁻¹, with 54% of its kinetic energy on F (24% on F4 and 11% on F3) and 46% on Fe (23% on Fe1 and 23% on Fe2). A mode can be low because its atoms are heavy, so these shares needn't show which atom is held most loosely.", "At 600 K its phonons are strongly damped. Heat then also shifts their frequencies, which is left out, and can change the value by a third or more.", "A separate calculation of its harmonic spectrum, by frozen waves, found no imaginary mode at its own wavevectors.", "The remaining notes are on the crystal's structure and ground state.", "The crystal lies 16 meV per atom above another structure of this formula, a measured one (COD 1000476) in space group R-3c.", "A non-collinear magnetic order, of which none was calculated, is likely to be lower."]}, "run_times": {"this_property": ["Drawing of randomly displaced supercells: 4 s on 4 vCPUs (AMD EPYC).", "r²SCAN+U single point, 34 runs (spin-polarised): from 20 s (144 atoms, 2 k-points) to 4.0 min (240 atoms, 2 k-points) on 16 vCPUs, summing to 56 min.", "PBEsol+U single point (48 atoms, 18 k-points, spin-polarised): 53 s on 4 vCPUs (Intel Xeon).", "PBEsol+U single point (48 atoms, 75 k-points, spin-polarised): 51 s on 16 vCPUs (Intel Xeon).", "PBEsol+U relaxation (48 atoms, 18 k-points, spin-polarised, 5 steps): 40 s on 16 vCPUs (Intel Xeon).", "PBEsol+U single point with band energies, 3 runs (48 atoms, 75 k-points, spin-polarised): from 57 s (bands at 7 k-points) to 99 s (bands at 38 k-points) on 16 vCPUs (Intel Xeon), summing to 4.1 min.", "PBEsol+U DFPT permittivity and Born charges with their ground state (48 atoms, 24 k-points, further k-points of its own for the field's response, spin-polarised): 2.2 min on 16 vCPUs (Intel Xeon).", "phono3py and FourPhonon, phonon Boltzmann transport with three-phonon scattering and randomly sampled four-phonon processes, after a fit of force constants to given forces (24 atoms, 294 three-phonon q-points): 5.3 min on 16 vCPUs (Intel Xeon).", "Together these used 19 vCPU-hours."]}}